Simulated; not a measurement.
{"formula": "Sr2AuZn3Ge4", "space_group": "P-4m2", "property": "optical response and colour of a metal", "method": {"name": "r²SCAN", "program": "dft", "known_error": "In our tests on 21 metals, its reflectance near 633 nm missed the measured one by 4 percentage points in the median, but by 19 to 28 in copper, TiN and AuAl₂, and in an earlier test by 38 in VN."}, "notes": ["The spectrum is that of independent particles, without local fields or spin–orbit coupling. The free electrons' damping isn't calculated, but taken as 0.1 eV. The transitions between bands are smeared by 0.1 eV, and their lifetimes, which would smooth peaks and dips, are left out.", "A reflectance is a flat surface's at normal incidence, and the colour is that of its mirror reflection in daylight. They and ε are means over polarisations. The film is free-standing and has that mean ε, and the sunlight is AM1.5G. The sphere is far smaller than the wavelength, and a value for a range is a mean over photon energy. The dip is the lowest clear local minimum from 390 to 750 nm, and its place is only rough.", "The lowest plasmon is taken as the first energy at which ε₁ rises through zero with an ε₂ under 2, or under 5 if that zero is sharp. The strongest peak of energy loss can lie far higher. Over 8 eV ε₁ often grazes zero, so the plasmon can be many eV wide, and another zero could have counted. Its energy hasn't been tested against measurement."], "values": {"unscreened_plasma_energy_of_free_electrons_eV": 4.26, "least_unscreened_plasma_energy_over_polarisations_eV": 3.41, "polarisation_of_plasmon_and_onset": "across c", "lowest_plasmon_eV": 13.48, "interband_onset_eV": null, "reflectance_percent": {"450 nm": 53, "550 nm": 48, "633 nm": 46, "650 nm": 47}, "permittivity_at_633_nm": {"ε1": 4.7, "ε2": 14}, "dip_in_reflectance": {"wavelength_nm": 620, "reflectance_percent": 45}, "interband_ε2": {"0.5 eV": 80, "0.75 eV": 43, "1 eV": 29, "1.25 eV": 15, "1.5 eV": 9.5, "2 eV": 15, "3 eV": 15, "5 eV": 6.8}, "colour_CIELAB": {"L*": 74, "a*": 1, "b*": -5, "C*": 5}, "sunlight_absorbed_by_an_opaque_piece_percent": 41, "daylight_through_a_10_nm_film_percent": 27, "width_of_hyperbolic_range_eV": 0.31, "absorption_of_a_small_sphere_in_water_um2_per_um3": {"400 to 700 nm": 15, "700 to 1350 nm": 6.5}, "mean_interband_ε2_from_800_to_2500_nm": 31}, "structure": {"cell": {"a": 4.389, "c": 10.64}, "sites": [["Sr", "2g", 0, 0.5, 0.2492], ["Au", "1a", 0, 0, 0], ["Zn", "1b", 0.5, 0.5, 0], ["Zn", "2g", 0, 0.5, 0.6314], ["Ge", "1c", 0.5, 0.5, 0.5], ["Ge", "1d", 0, 0, 0.5], ["Ge", "2g", 0, 0.5, 0.8646]], "relaxed_in": "r²SCAN", "starting_structure": "a calculated one from the Alexandria database"}, "ground_state": {"method": "r²SCAN", "program": "dft", "energy_above_hull_meV_per_atom": 33, "magnetic_order": "none"}, "notes_on_the_results": {"notes": ["The free electrons' plasma energy is 4.26 eV (4.6 across c and 3.4 along c). The plasmon is given for light polarised across c, where the crystal conducts best. That polarisation's ε₁ first rises through zero at 1.97 eV, but with an ε₂ of 11 that is too damped to count as a plasmon. The lowest zero that is sharp, or has little loss, is the plasmon at 13.48 eV.", "Up to 8 eV, the mean ε₂ of the transitions between bands has a local peak of 19 at 2.6 eV. For light polarised across c, the ε₂ of the transitions between bands is already over 1 at 0.3 eV, the lowest energy that is looked at, so no onset is given. A clear window, in which it stays under 1 just above the plasmon, is looked for only where the plasmon lies under 5 eV.", "At 633 nm, by axis, ε is −0.27 + 10i across c and 15 + 22i along c. Depending on the polarisation, it reflects 43% across c and 50% along c, a contrast of 7 points.", "Between 0.5 and 5 eV, a small sphere of it in water absorbs with its most prominent peak at 1.84 eV, where its cross-section for each volume is 15 μm² per μm³ and ε is −3.1 + 9.6i for the polarisation that absorbs most. By 5 eV that cross-section has risen further, to 79. The sphere's plasmon needs ε₁ near −3.5 and a small ε₂.", "From 1.31 eV to 1.62 eV the crystal is hyperbolic: ε₁ is negative for one polarisation and positive for another, and in both larger in size than ε₂. The loss matters least at 1.38 eV, where ε is −22 + 14i across c and 8.7 + 5.5i along c. Its lower end is set by the positive ε₁, and just beyond it ε is 4.8 + 5.2i along c. Its upper end is set by the negative ε₁, and just beyond it ε is −9.7 + 9.7i across c."]}, "run_times": {"this_property": ["r²SCAN single point with independent-particle optics (10 atoms, 294 k-points, 147-point k-mesh for the optics, 135 bands, k·p interpolation between the k-points): 75 s on 4 vCPUs (AMD EPYC)."]}}